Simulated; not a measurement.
{"formula": "VTeSe4", "space_group": "P-1", "property": "Bader charges", "method": {"name": "r²SCAN+rVV10, with Bader's analysis of the density", "program": "our DFT code", "known_error": "In our tests on over 100 crystals, our DFT code's and VASP's mean charges of an element differed by 0.01 e in the median, and by about 0.3 e at most, in perchlorates, where our DFT code's match a calculation with all the electrons."}, "notes": ["Sites are numbered by element in the order of the structure's list, and are given only where an element's atoms differ by 0.05 e or more.", "A Bader charge is not an oxidation state: in a salt it's usually smaller, and in an alloy it also counts how the atoms share the space.", "Our own script averages the atoms' charges, and gives any maximum of the density on a bond between two like atoms of a non-metal or metalloid to those atoms.", "Electrons between the atoms, as in an electride, count as an atom's unless the density has a maximum there.", "The values leave out spin–orbit coupling.", "The remaining notes are on the crystal's structure and ground state.", "Without a U, r²SCAN+rVV10 can turn an insulating sulfide or selenide with moments into a metal, as r²SCAN did GaV₄S₈ in our tests, though most such metals had no gap in HSE06 either.", "r²SCAN+rVV10 can give a metal moments that are too large, or that the real one lacks, and can choose the wrong order."], "values": {"mean_charges_e": {"V": 1.38, "Te": 0.01, "Se": -0.35}, "charges_of_unlike_sites_e": {"Se1": -0.32, "Se2": -0.26, "Se3": -0.34, "Se4": -0.47}, "mean_basin_volumes_Å3": {"V": 9.4, "Te": 35.5, "Se": 26.2}}, "structure": {"cell": {"a": 6.423, "b": 6.941, "c": 7.3, "alpha": 100.9, "beta": 103.66, "gamma": 102.07}, "sites": [["V", "2i", 0.2741, 0.5038, 0.4982], ["Te", "2i", 0.198, 0.9537, 0.0549], ["Se", "2i", 0.032, 0.3871, 0.7249], ["Se", "2i", 0.0946, 0.7892, 0.6069], ["Se", "2i", 0.3965, 0.393, 0.1987], ["Se", "2i", 0.4658, 0.2463, 0.6059]], "relaxed_in": "r²SCAN+rVV10", "starting_structure": "a calculated one from the Alexandria database"}, "ground_state": {"method": "r²SCAN+rVV10", "program": "our DFT code", "energy_above_hull_meV_per_atom": 79, "magnetic_order": "antiferromagnetic"}, "run_times": {"this_property": ["Our DFT code, r²SCAN+rVV10 single point with Bader charges (24 atoms, 192 k-points, spin-polarised): 7.8 min on 16 vCPUs (AMD EPYC)."]}}